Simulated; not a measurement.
{"fragment": "CH3NCH", "formula": "C2H4N", "face": "θ-CuAl₂(001)", "about": "Part of a network of reactions for the thermal atomic layer deposition of CuAl2 on itself. The slab was cut from the crystal at rev-vdW-DF2's lattice (a = 6.044, c = 4.870 Å), and is 7.1 Å thick, with its lowest 55% of atoms held and Al outermost. In rev-vdW-DF2 it had the lowest surface energy of 29 endings of 9 low-index faces that aren't polar, each in its smallest cell, at chemical potentials midway between those of the film's equilibria with its two neighbouring solids. In rev-vdW-DF2's tests of this slab with Cl, CO and an adatom, a finer k-mesh than the energies' moved an energy of adsorption by up to 0.07 eV (5.8%), a wider cell (where the site was the same) by 0.02 eV (1.8%), and more held layers by 0.10 eV (8.0%), where the percentages are of those energies' mean size. The film is taken to be this form of the crystal, though it may grow in another, or be amorphous.", "method": "Plane-wave PAW DFT. rev-vdW-DF2 made the structures and vibrations, from starts that learned potentials proposed, and r²SCAN+rVV10, optB88-vdW and RPBE are single points on those structures. optB88-vdW is close kin to rev-vdW-DF2, so their agreement shows little, and RPBE has no dispersion, so it binds large fragments too weakly. A star marks what is adsorbed. Each fragment is alone in its cell on a clean face, where a film that grows is crowded and rough. Energies are electronic, with no zero-point energy unless they say so. The slab is Al64Cu24, with its lowest 48 atoms held, in a cell of 1.46 nm² by 25 Å, with a dipole correction. Its k-mesh is 3×3 for structures and 3×3 for energies, which are extrapolated from a Gaussian smearing of 0.2 eV. Each energy had a search for lower electronic states. rev-vdW-DF2's also tested for a magnet, and the other methods have spin only where it found one. Free molecules and solids were relaxed in rev-vdW-DF2 too, in cells and meshes of their own, and each method has one cutoff for them and the slab. Atoms count as bonded within 1.22 times the sum of their covalent radii plus 0.1 Å, and hollows of different stacking aren't told apart. Wavenumbers are with the slab held still, so by the reduced mass the stretch of a bond to one of its atoms is too low, by up to about half where that atom is much the lighter.", "search": "The learned potential PET-MAD relaxed 48 starts, which were made by docking it at random sites. It then tried 32 changes to the lowest. Another learned potential relaxed 96 more starts. DFT relaxed 3 of the proposed structures.", "known_errors": ["Against 9 binding energies of H, O and small molecules on Ru, Rh and Ir, derived from measurements, the mean absolute error was 0.33 eV (29% of the mean size) in rev-vdW-DF2, 0.49 (43%) in r²SCAN+rVV10, 0.33 (29%) in optB88-vdW and 0.29 (25%) in RPBE. In rev-vdW-DF2, all of them were too strong. RPBE's error is mostly that of NH₃ and two alkanes, which it binds too weakly or not at all. In rev-vdW-DF2, 7 differences between them of over 0.2 eV (0.61 on average) were 25% off, and 100% had the right sign. So rev-vdW-DF2 missed our pass mark (0.2 eV and 25%, with differences under 50% off and 85% right in sign). Trends between faces are barely tested. No measured case had a halogen, a precursor or a large ligand, or was on Mo or a compound.", "A random 75 early fragments were searched again, about three times as hard and from another seed. In rev-vdW-DF2 that found a state over 0.1 eV lower (3% of a mean formation energy) in 6 of them, by at most 0.8 eV. The larger ones among them had had about 50 to 65 starts on PET-MAD, where later ones have 112."], "formation_energy_eV": {"reaction": "2 CH4(g) + NH3(g) → CH3NCH* + 3.5 H2(g)", "rev-vdW-DF2": 1.55, "r²SCAN+rVV10": 1.82, "optB88-vdW": 1.4, "RPBE": 2.45, "range": "1.05 eV, 58% of their mean size (0.42 eV without RPBE)", "signs": "agree"}, "in_rev-vdW-DF2": {"bonded": "C to 2 Al; N to 1 Al", "bonds_to_the_slab_Å": {"C1–Al(s)": [2.02, 2.06], "N3–Al(s)": [1.87]}, "own_bonds_Å": {"C1–H2": 1.11, "C1–N3": 1.42, "N3–C4": 1.45, "C4–H5": 1.1, "C4–H6": 1.11, "C4–H7": 1.1}, "bader_charge_e": -1.84, "bader_charges_e": {"C1": -0.85, "H2": 0.01, "N3": -1.33, "C4": 0.34, "H5": 0.0, "H6": -0.01, "H7": 0.0}, "work_function_eV": {"clean": 4.06, "with_it": 3.94}, "largest_move_of_a_slab_atom_Å": 0.29, "poses_and_their_eV_above_it_on_the_structures_mesh": [["C to 2 Al; N to 1 Al", 0.0], ["C to 2 Al; N to 1 Al", 0.25], ["C to 2 Al and 1 Cu; N to 2 Al", 0.6]], "structure_Å": "C1 0.00 0.00 1.44; H2 0.46 0.47 2.33; N3 -1.03 -0.93 1.76; C4 -1.72 -0.70 3.01; H5 -1.01 -0.70 3.86; H6 -2.24 0.28 3.01; H7 -2.47 -1.49 3.18; Al(s) 1.29 -0.75 0.07; Al(s) -0.81 1.37 0.13; Al(s) -1.74 -1.81 0.28"}, "run_times": ["a search for a fragment's poses with the learned potential PET-MAD (95 atoms): 301 s on 16 vCPUs (AMD EPYC).", "relaxations with a learned potential, and not DFT (95 atoms): 21 s on one shared H100.", "rev-vdW-DF2 relaxation of a slab, 4 runs (88 to 95 atoms): 45 to 188 s each on 16 vCPUs (AMD EPYC).", "rev-vdW-DF2 single point on a slab, with a search for lower electronic states, 3 runs (88 to 95 atoms): 29 to 338 s each on 16 vCPUs (AMD EPYC).", "r²SCAN+rVV10 single point on a slab, with a search for lower electronic states, 2 runs (88 to 95 atoms): 112 to 206 s each on 16 vCPUs (AMD EPYC).", "optB88-vdW single point on a slab, with a search for lower electronic states, 2 runs (88 to 95 atoms): 32 to 68 s each on 16 vCPUs (AMD EPYC).", "RPBE single point on a slab, with a search for lower electronic states, 2 runs (88 to 95 atoms): 34 to 46 s each on 16 vCPUs (AMD EPYC).", "rev-vdW-DF2 force constants of an adsorbate by finite differences in the DFT code, 2 runs (95 atoms): 680 to 950 s each on 16 vCPUs (AMD EPYC)."]}